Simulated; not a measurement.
{"formula": "Sc2WO6", "space_group": "P4_2/mnm", "property": "Seebeck coefficient against doping and temperature", "of": {"carriers": "holes"}, "method": {"name": "Boltzmann equation at a constant relaxation time, on r²SCAN's bands with spin–orbit coupling", "program": "The DFT code and BoltzTraP2 26.3.1", "known_error": "In our only tests with gaps over 1 eV in r²SCAN, on three oxides and TiCoSb, whose gaps reach 2.2 eV, it fell short of all 14 measured coefficients, typically by a third. Our checks add no k-points between the lines that a note describes, so a value can occasionally be off by several times what they show, above all where many bands cross near an edge, as in a supercell."}, "notes": ["Each mass is that of one parabolic band with as many holes and the same conductivity or Seebeck coefficient.", "The values without an axis are for grains of all orientations side by side.", "While one sign of carrier conducts, the coefficient depends on how the relaxation time changes with energy, and not on its length. The second set of values has scattering in proportion to the density of states, which in doped crystals missed measurements by more, nearly always falling short, and sometimes had the wrong sign.", "The highest power factor is sought among the dopings of 10¹⁷ to 10²¹ per cm³ that give the coefficient the carriers' own sign, and leave the Fermi level within 0.5 eV of the gap.", "Doping only moves the Fermi level in the static crystal's bands, which is crude at 10²¹ per cm³. Phonon drag and polarons are left out, and whether the crystal can be so doped or so heated isn't calculated.", "The remaining notes are on the crystal's structure and ground state.", "The gap in r²SCAN is typically 20 to 30% too narrow, by our tests.", "With spin–orbit coupling a gap in r²SCAN is usually too narrow, so it needn't be nearer the real one than the gap without."], "values": {"net_doping_per_cm3": [1e+18, 1e+19, 1e+20, 1e+21], "seebeck_coefficient_microvolt_per_K": {"300 K": [592, 394, 203, 61], "600 K": [679, 481, 285, 112], "900 K": [729, 531, 334, 150]}, "seebeck_coefficient_with_scattering_by_density_of_states_microvolt_per_K": {"300 K": [549, 352, 165, 36], "600 K": [632, 434, 240, 71], "900 K": [678, 480, 283, 99]}, "seebeck_coefficient_by_axis_microvolt_per_K": {"a": {"300 K": [590, 393, 202, 61], "600 K": [678, 480, 284, 112], "900 K": [730, 532, 336, 153]}, "c": {"300 K": [null, null, 206, null], "600 K": [681, 483, 288, 111], "900 K": [727, 529, 331, 143]}}, "conductivity_over_relaxation_time_1e18_per_ohm_m_s": {"300 K": [0.013, 0.13, 1.3, 13], "600 K": [0.013, 0.13, 1.3, 12], "900 K": [0.012, 0.12, 1.2, 11]}, "conductivity_over_relaxation_time_by_axis_1e18_per_ohm_m_s": {"a": {"300 K": [0.014, 0.14, 1.4, 13], "600 K": [0.013, 0.13, 1.3, 13], "900 K": [0.013, 0.13, 1.3, 12]}, "c": {"300 K": [null, null, 1.2, 12], "600 K": [0.012, 0.12, 1.2, 11], "900 K": [0.011, 0.11, 1.1, 10]}}, "fermi_level_below_the_valence_band_top_eV": {"300 K": [-0.11, -0.05, 0.02, 0.16], "600 K": [-0.28, -0.16, -0.03, 0.15], "900 K": [-0.47, -0.29, -0.11, 0.12]}, "conductivity_mass_in_electron_masses": {"300 K": [2.1, 2.1, 2.1, 2.2], "600 K": [2.2, 2.2, 2.2, 2.3], "900 K": [2.3, 2.3, 2.3, 2.5]}, "seebeck_mass_in_electron_masses": {"300 K": [2.1, 2.1, 2.1, 2.1], "600 K": [2.1, 2.1, 2.1, 2.1], "900 K": [2.1, 2.1, 2.1, 2.0]}, "highest_power_factor_over_relaxation_time_1e10_W_per_m_K2_s": {"300 K": 6.1, "600 K": 16, "900 K": 25}, "doping_at_that_power_factor_per_cm3": {"300 K": 3e+20, "600 K": 6e+20, "900 K": 9e+20}, "seebeck_coefficient_at_that_power_factor_microvolt_per_K": {"300 K": 136, "600 K": 145, "900 K": 158}, "gap_of_these_bands_eV": 2.81}, "structure": {"cell": {"a": 4.755, "c": 9.333}, "sites": [["Sc", "4e", 0, 0, 0.3336], ["W", "2a", 0, 0, 0], ["O", "4f", 0.2875, 0.2875, 0], ["O", "8j", 0.3102, 0.3102, 0.347]], "relaxed_in": "r²SCAN", "starting_structure": "a calculated one from the Alexandria database"}, "ground_state": {"method": "r²SCAN", "program": "dft", "energy_above_hull_meV_per_atom": 9, "magnetic_order": "none"}, "notes_on_the_results": {"notes": ["The bands have a gap of 2.81 eV, against a gap of 2.91 eV without spin–orbit coupling.", "Within 0.3 eV of their top, the valence bands have maxima at Γ (one valley).", "The sums count the calculated bands' states within 1.2 eV of the band edges, with BoltzTraP2's limit on the Fermi function's argument (fd._FD_XMAX) set to 60. For the second set, our script finds the mean squared velocity at each energy in bins of 0.005 meV, on up to eight randomly shifted k-meshes.", "BoltzTraP2 interpolated the bands from 214 k-points that symmetry leaves distinct, and misses further points near the edges by about 1 meV. The crystal's lattice planes lie up to 9.3 Å apart, so each k-point near a band edge was put on a line of 12 across the zone, at right angles to those planes. As a check, the sums were repeated with lines of half as many, and with a Fourier series that is smoother from one line to the next, each time with other random shifts. That changes the given tables of Seebeck coefficients and conductivities by 5% or less, with a coefficient's size taken as at least 86 μV/K and at most 500. Any that it changes by over 5%, or doesn't give, is null, as is an axis's coefficient wherever its conductivity is. So is any mass or power factor that rests on one, or itself changes by over 10%, or whose best doping isn't settled.", "The remaining notes are on the crystal's structure and ground state.", "The crystal lies 9 meV per atom above another structure of this formula, one built by analogy with a form of Sc₂TeO₆, in space group P321."]}, "run_times": {"this_property": ["r²SCAN+SOC single point with band energies, 4 runs (18 atoms, 75 k-points): from 9 s (bands at 8 k-points) to 66 s (bands at 155 k-points) on 16 vCPUs, summing to 1.8 min.", "BoltzTraP2, band interpolation and Boltzmann transport, 3 runs (18 atoms, 13 bands): from 21 s (214 irreducible k-points) to 25 s (130 irreducible k-points) on 4 vCPUs (AMD EPYC), summing to 69 s.", "BoltzTraP2, band interpolation and search for valleys (18 atoms, 13 bands, 65 irreducible k-points): 3 s on 4 vCPUs (AMD EPYC).", "Together these used 34 vCPU-minutes."]}}